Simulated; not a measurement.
{"material": "amorphous SiO₂/largely crystalline HfO₂ with an oxide layer of 75% Ge and 25% Sr", "family": "dipole layers between amorphous silica and largely crystalline hafnia", "design": {"dopant": "Ge", "codopant": "Sr", "share": 25}, "added_cations_1e14_per_cm2": {"Ge": 5.44, "Sr": 1.81}, "method": "Learned potentials made this structure. NEP89 quenched the two films, and PET-MAD relaxed them, and then, with every mass set to 25 u, melted the middle of the stack at 5000 K, held it at 3200 K for 4.5 ps, cooled it to 1400 K in 9 ps and then to 100 K, and relaxed it. r²SCAN at 500 eV (PAW, Γ point, dipole correction) then relaxed it for up to 12 steps, towards 0.12 eV/Å. Atoms tagged 0 stayed where the potentials put them, and those tagged 2 moved as one body. The undoped stacks' and crystalline oxides' values were calculated beforehand in the DFT code, with the same PAW files. A threshold shift is the vacuum step of a blank, which is the same stack with a layer of HfO₂, less this stack's.", "check_against_measurements": "This method missed its check: for six elements, differences between mean shifts were 0.32 V off, where 0.25 was allowed and predicting no change gives 0.44. That supports a large change's direction, and not its size. The other quantities are unchecked. No measured shift was compared for Ge. Measured with Sr alone, in other stacks: the most negative of five caps of unknown dose (Kirsch et al., Applied Physics Letters, 2008), whose shifts were 0.25 to 0.6 V in size (Sivasubramani et al., VLSI Symposium 2007).", "limits": "There is no silicon channel, gate metal or fixed charge, and the layer was put at the interface by hand. The potentials have no explicit long-range electrostatics. PET-MAD's energies favour large dipoles more than r²SCAN's do, so it probably exaggerates differences between layers. The slab's free faces can set its gap. The melt's height is fixed by an assumed volume for each oxide, which the added thickness mostly repeats.", "note": "This is one small glass. Its step scatters from glass to glass by 0.6 to 1.2 V, depending on the layer, so only the mean of many is a prediction. A state's shares are as the DFT code divides it among the atoms, and another division would give other shares.", "zero_of_the_shifts": "The blank only adds HfO₂ to HfO₂, which should shift nothing, yet its vacuum step lies 0.26 ± 0.05 V from that of the stack with no layer, for an unknown cause. So the zero of these shifts is unsure by about that much, and those from the blank were mostly more negative than the measured ones.", "threshold_shift_of_all_cells_V": {"mean": -0.5, "standard_error": 0.07, "cells": 128, "mean_from_the_stack_with_no_layer": -0.235}, "r2SCAN": {"vacuum_step_hafnia_less_silica_eV": 0.015, "slab_gap_eV": 3.638, "highest_filled_state_shares": {"O": 0.95, "Si": 0.0, "Hf": 0.05, "Ge": 0.0, "Sr": 0.0}, "lowest_empty_state_shares": {"O": 0.66, "Si": 0.12, "Hf": 0.02, "Ge": 0.15, "Sr": 0.04}, "threshold_shift_V": -0.749, "largest_force_left_eV_per_angstrom": 0.077, "dopants": {"Ge": {"effective_coordination_number": 4.12, "oxygen_bond_angstrom": 1.759, "share_of_its_oxygens_on_Si": 0.41, "share_of_its_oxygens_on_Hf": 0.45}, "Sr": {"effective_coordination_number": 4.22, "oxygen_bond_angstrom": 2.522, "share_of_its_oxygens_on_Si": 0.4, "share_of_its_oxygens_on_Hf": 0.7}}, "Si_O_Si_bridges": 41, "oxygens_on_one_Si": 14, "O_O_bonds": 0}, "structure_from_the_learned_potentials": {"cell_angstrom": [10.5, 10.5, 29.0], "elements": "O O Si O O O O O O O Si O O O Si Si O O Si Si O O Si Si O O Si O Si Si O Si Si Si Si Si O Si Si O Si O Si O O O O O Si O O O O O O Si O O O O O O O Si O O Si O O O O O O Hf Hf Hf O O O Hf O O O O O Hf O O O Hf Hf Hf O O O Hf O O O O O Hf O O O O O O O Hf O O O O Hf O Hf O O Hf Hf O O O Hf O O O O O Hf O Hf Hf Hf Hf O Hf O O O Hf O Hf O Ge Ge O O O O O O Ge Sr O O O O Ge Sr Ge O Ge O O", "tags": "1010001011010010111101101000001110001111111110101111000010000010000101112211222121112211111212222121121221212212111112122111222222211112111222211111111111111111111111", "positions_angstrom": [[8.427, 8.87, 9.92], [10.096, 2.97, 6.005], [1.036, 9.774, 11.208], [10.276, 7.886, 8.128], [8.275, 9.634, 7.484], [0.673, 5.413, 7.246], [8.677, 5.608, 9.894], [6.567, 9.819, 5.339], [1.156, 6.238, 9.675], [1.026, 0.68, 12.031], [7.968, 6.648, 6.354], [5.027, 5.646, 15.807], [10.433, 0.871, 7.549], [6.603, 4.826, 8.346], [4.956, 6.664, 14.623], [10.237, 1.318, 5.994], [3.694, 4.005, 13.405], [9.143, 1.624, 12.613], [7.718, 0.894, 12.903], [1.472, 4.977, 10.637], [8.426, 7.992, 5.498], [3.963, 2.184, 11.083], [4.78, 1.248, 12.104], [3.906, 7.888, 7.904], [1.729, 5.577, 12.11], [9.047, 0.356, 5.37], [1.273, 0.52, 8.38], [5.052, 3.951, 6.524], [8.095, 9.594, 5.872], [8.754, 8.41, 8.436], [6.37, 1.577, 12.282], [3.991, 8.882, 10.975], [3.221, 2.617, 9.719], [2.573, 0.771, 5.84], [4.541, 2.48, 6.975], [5.128, 10.182, 6.005], [2.431, 8.954, 11.528], [0.162, 1.428, 13.245], [8.663, 8.767, 11.504], [7.985, 7.38, 12.023], [7.178, 4.891, 9.835], [4.904, 7.773, 11.706], [4.015, 2.806, 14.496], [2.689, 4.127, 9.999], [3.493, 6.752, 13.875], [2.347, 10.496, 7.276], [4.651, 10.266, 11.476], [4.578, 6.407, 7.755], [9.327, 4.09, 9.92], [0.152, 4.006, 10.815], [6.12, 5.513, 10.861], [7.861, 3.44, 10.322], [7.896, 7.128, 7.923], [5.435, 1.147, 6.687], [3.135, 2.264, 6.179], [9.962, 4.317, 6.967], [7.832, 9.917, 12.249], [4.354, 2.448, 8.581], [2.32, 7.533, 7.665], [6.473, 6.124, 5.996], [8.878, 5.3, 6.243], [1.109, 0.936, 5.159], [4.027, 8.576, 9.387], [0.96, 6.769, 8.14], [9.624, 3.639, 8.414], [4.681, 8.892, 6.89], [5.628, 5.337, 7.147], [1.931, 1.773, 9.2], [3.78, 10.468, 5.081], [2.735, 9.156, 18.663], [0.588, 2.854, 13.874], [0.934, 9.984, 9.598], [5.733, 5.65, 21.909], [6.988, 2.148, 23.49], [8.704, 3.738, 18.002], [5.764, 2.293, 19.758], [8.456, 5.652, 22.095], [5.734, 2.148, 21.908], [5.696, 0.399, 23.865], [3.57, 7.24, 18.558], [5.694, 7.404, 23.864], [7.065, 0.666, 19.517], [4.342, 3.643, 20.319], [5.225, 8.459, 17.961], [0.441, 3.9, 23.857], [9.572, 7.4, 22.383], [1.749, 0.534, 19.914], [9.961, 7.436, 20.238], [1.552, 5.234, 17.895], [3.043, 0.616, 18.362], [1.073, 2.045, 15.913], [6.99, 9.146, 23.49], [9.441, 1.833, 18.528], [3.208, 2.151, 22.104], [5.737, 9.145, 21.907], [9.571, 3.9, 22.382], [0.442, 0.399, 23.857], [7.785, 8.839, 19.095], [8.458, 9.149, 22.096], [1.675, 3.93, 20.13], [10.267, 6.96, 16.245], [4.32, 7.403, 22.395], [9.777, 0.189, 20.275], [8.138, 7.398, 23.913], [2.883, 3.9, 23.917], [4.66, 7.654, 20.237], [5.695, 3.902, 23.865], [10.106, 3.351, 16.488], [8.136, 3.9, 23.909], [1.733, 9.149, 23.49], [9.669, 3.858, 20.123], [0.441, 7.4, 23.857], [5.077, 8.24, 15.083], [1.365, 5.357, 14.894], [5.871, 4.15, 16.866], [6.814, 3.745, 18.899], [0.489, 2.166, 19.813], [0.484, 5.644, 21.901], [4.327, 5.33, 18.16], [1.734, 5.648, 23.489], [6.99, 5.65, 23.49], [1.925, 7.079, 19.751], [4.608, 0.363, 20.028], [7.272, 2.433, 16.91], [9.571, 0.401, 22.384], [3.206, 9.152, 22.104], [2.882, 0.401, 23.919], [3.207, 5.652, 22.103], [0.481, 2.148, 21.902], [8.137, 0.399, 23.912], [4.322, 0.401, 22.396], [2.283, 0.405, 16.543], [9.016, 7.64, 17.843], [0.972, 9.008, 19.832], [5.913, 9.24, 19.814], [4.323, 3.902, 22.393], [1.747, 2.334, 18.104], [3.092, 3.873, 18.743], [2.628, 7.409, 16.599], [0.483, 9.145, 21.902], [8.454, 2.149, 22.096], [1.735, 2.15, 23.489], [2.88, 7.4, 23.918], [0.405, 5.618, 19.793], [5.399, 3.011, 15.253], [6.319, 6.816, 11.99], [1.344, 6.252, 16.461], [4.438, 2.332, 18.133], [6.16, 6.233, 13.605], [2.808, 2.894, 15.556], [5.819, 10.461, 16.368], [7.633, 0.793, 14.493], [4.064, 1.406, 13.579], [7.304, 0.899, 16.185], [2.495, 9.276, 14.899], [10.274, 8.874, 11.75], [8.473, 10.422, 17.05], [10.322, 9.119, 18.221], [9.351, 5.717, 18.413], [8.665, 0.134, 18.843], [9.361, 4.817, 14.763], [6.088, 8.72, 16.452], [7.556, 7.832, 16.444], [2.555, 5.29, 13.602], [7.664, 4.854, 16.545], [0.444, 0.507, 14.579]]}, "structure_after_r2SCAN": {"cell_angstrom": [10.5, 10.5, 29.0], "elements": "O O Si O O O O O O O Si O O O Si Si O O Si Si O O Si Si O O Si O Si Si O Si Si Si Si Si O Si Si O Si O Si O O O O O Si O O O O O O Si O O O O O O O Si O O Si O O O O O O Hf Hf Hf O O O Hf O O O O O Hf O O O Hf Hf Hf O O O Hf O O O O O Hf O O O O O O O Hf O O O O Hf O Hf O O Hf Hf O O O Hf O O O O O Hf O Hf Hf Hf Hf O Hf O O O Hf O Hf O Ge Ge O O O O O O Ge Sr O O O O Ge Sr Ge O Ge O O", "tags": "1010001011010010111101101000001110001111111110101111000010000010000101112211222121112211111212222121121221212212111112122111222222211112111222211111111111111111111111", "positions_angstrom": [[8.374, 8.819, 9.906], [10.096, 2.97, 6.005], [0.959, 9.708, 11.179], [10.276, 7.886, 8.128], [8.275, 9.634, 7.484], [0.673, 5.413, 7.246], [8.682, 5.64, 9.88], [6.567, 9.819, 5.339], [1.152, 6.232, 9.672], [0.748, 0.597, 11.992], [7.968, 6.648, 6.354], [5.074, 5.386, 15.821], [10.433, 0.871, 7.549], [6.603, 4.826, 8.346], [4.913, 6.421, 14.662], [10.237, 1.318, 5.994], [3.61, 3.77, 13.471], [8.97, 1.655, 13.02], [7.601, 0.769, 13.026], [1.472, 4.956, 10.617], [8.426, 7.992, 5.498], [3.958, 2.205, 11.098], [4.726, 1.202, 12.109], [3.906, 7.888, 7.904], [1.783, 5.492, 12.094], [9.047, 0.356, 5.37], [1.273, 0.52, 8.38], [5.052, 3.951, 6.524], [8.095, 9.594, 5.872], [8.754, 8.41, 8.436], [6.301, 1.526, 12.391], [3.955, 8.884, 10.975], [3.226, 2.607, 9.726], [2.573, 0.771, 5.84], [4.541, 2.48, 6.975], [5.128, 10.182, 6.005], [2.397, 8.982, 11.515], [0.057, 1.245, 13.352], [8.639, 8.718, 11.483], [7.882, 7.412, 12.072], [7.171, 4.943, 9.835], [4.82, 7.803, 11.803], [3.917, 2.56, 14.546], [2.672, 4.116, 9.936], [3.439, 6.504, 13.938], [2.347, 10.496, 7.276], [4.64, 10.285, 11.34], [4.578, 6.407, 7.755], [9.314, 4.113, 9.915], [0.139, 4.002, 10.801], [6.086, 5.618, 10.789], [7.843, 3.494, 10.34], [7.896, 7.128, 7.923], [5.435, 1.147, 6.687], [3.135, 2.264, 6.179], [9.962, 4.317, 6.967], [7.914, 9.992, 12.096], [4.354, 2.448, 8.581], [2.32, 7.533, 7.665], [6.473, 6.124, 5.996], [8.878, 5.3, 6.243], [1.109, 0.936, 5.159], [4.027, 8.526, 9.398], [0.96, 6.769, 8.14], [9.624, 3.639, 8.414], [4.681, 8.892, 6.89], [5.628, 5.337, 7.147], [1.941, 1.748, 9.214], [3.78, 10.468, 5.081], [2.664, 8.654, 18.679], [0.665, 2.594, 13.966], [0.908, 9.962, 9.568], [5.624, 5.13, 21.926], [6.879, 1.628, 23.507], [8.624, 3.295, 18.07], [5.631, 1.795, 19.779], [8.348, 5.132, 22.113], [5.625, 1.628, 21.925], [5.587, -0.121, 23.882], [3.488, 6.746, 18.588], [5.586, 6.885, 23.882], [6.949, 0.207, 19.548], [4.236, 3.161, 20.321], [5.148, 7.95, 18.004], [0.332, 3.38, 23.874], [9.464, 6.88, 22.4], [1.641, 0.027, 19.918], [9.86, 6.94, 20.257], [1.497, 4.76, 17.899], [2.954, 0.109, 18.391], [1.056, 1.666, 15.988], [6.881, 8.627, 23.507], [9.307, 1.386, 18.612], [3.1, 1.631, 22.122], [5.628, 8.625, 21.924], [9.462, 3.38, 22.399], [0.333, -0.12, 23.875], [7.703, 8.412, 19.086], [8.349, 8.629, 22.114], [1.586, 3.415, 20.123], [10.144, 6.448, 16.269], [4.212, 6.883, 22.412], [9.682, -0.358, 20.26], [8.029, 6.878, 23.93], [2.774, 3.38, 23.934], [4.576, 7.137, 20.254], [5.586, 3.382, 23.882], [10.069, 2.927, 16.565], [8.027, 3.38, 23.926], [1.624, 8.629, 23.507], [9.581, 3.375, 20.159], [0.332, 6.88, 23.875], [5.008, 7.989, 15.14], [1.265, 5.057, 14.852], [5.83, 3.82, 16.876], [6.701, 3.214, 18.872], [0.4, 1.672, 19.838], [0.375, 5.124, 21.918], [4.259, 4.819, 18.127], [1.626, 5.128, 23.506], [6.881, 5.13, 23.507], [1.856, 6.577, 19.793], [4.506, -0.154, 20.058], [7.309, 2.101, 16.744], [9.462, -0.119, 22.401], [3.097, 8.633, 22.122], [2.773, -0.119, 23.937], [3.098, 5.132, 22.12], [0.372, 1.628, 21.92], [8.028, -0.121, 23.929], [4.213, -0.119, 22.413], [2.251, -0.012, 16.524], [8.935, 7.14, 17.875], [0.881, 8.494, 19.846], [5.817, 8.744, 19.85], [4.214, 3.383, 22.41], [1.639, 1.828, 18.122], [3.011, 3.364, 18.729], [2.531, 6.949, 16.636], [0.374, 8.625, 21.92], [8.345, 1.629, 22.113], [1.626, 1.63, 23.506], [2.772, 6.88, 23.935], [0.344, 5.128, 19.831], [5.331, 2.731, 15.247], [6.233, 6.823, 12.033], [1.242, 5.802, 16.495], [4.317, 1.79, 18.178], [6.078, 6.068, 13.565], [2.775, 2.603, 15.682], [5.798, 10.088, 16.641], [7.34, 0.221, 14.508], [3.943, 1.224, 13.546], [7.268, 0.483, 16.233], [2.284, 8.777, 14.987], [10.26, 8.703, 11.674], [8.484, 10.033, 17.068], [10.332, 8.506, 18.179], [9.312, 5.23, 18.467], [8.527, -0.311, 18.876], [9.271, 4.342, 14.823], [6.032, 8.343, 16.538], [7.494, 7.46, 16.457], [2.492, 5.062, 13.619], [7.619, 4.535, 16.658], [0.322, 0.214, 14.592]]}, "run_times": ["melt and quench of 2 cells with the learned potential PET-MAD, 64 runs (166 atoms): 2,012 to 7,295 s each on 4 vCPUs (AMD EPYC, Intel Xeon).", "r²SCAN relaxation, 128 runs (166 atoms): 103 to 1,021 s each on 16 vCPUs (AMD EPYC, Intel Xeon).", "HSE06 single point, 4 runs (166 atoms): 735 to 802 s each on 16 vCPUs (AMD EPYC, Intel Xeon)."]}